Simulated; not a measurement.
{"formula": "FePd6Bi", "space_group": "P4/mmm", "property": "Bader charges", "method": {"name": "r²SCAN, with Bader's analysis of the density", "program": "our DFT code", "known_error": "In our tests on over 100 crystals, our DFT code's and VASP's mean charges of an element differed by 0.01 e in the median, and by about 0.3 e at most, in perchlorates, where our DFT code's match a calculation with all the electrons."}, "notes": ["A Bader charge is not an oxidation state: in a salt it's usually smaller, and in an alloy it also counts how the atoms share the space.", "Our own script averages the atoms' charges, and gives any maximum of the density on a bond between two like atoms of a non-metal or metalloid to those atoms.", "Electrons between the atoms, as in an electride, count as an atom's unless the density has a maximum there.", "The values leave out spin–orbit coupling.", "The remaining notes are on the crystal's structure and ground state.", "r²SCAN puts the magnetic metals Cr, Fe and Co too low in energy beside many of their compounds, so one that has been made can seem unstable, most of all where that element is among its competing phases.", "r²SCAN can give a metal moments that are too large, or that the real one lacks, and can choose the wrong order."], "structure": {"cell": {"a": 3.993, "c": 7.934}, "sites": [["Fe", "1a", 0, 0, 0], ["Pd", "1c", 0.5, 0.5, 0], ["Pd", "1d", 0.5, 0.5, 0.5], ["Pd", "4i", 0, 0.5, 0.2317], ["Bi", "1b", 0, 0, 0.5]], "relaxed_in": "r²SCAN", "starting_structure": "a calculated one from the Alexandria database"}, "values": {"mean_charges_e": {"Fe": 0.87, "Pd": -0.26, "Bi": 0.67}, "mean_basin_volumes_Å3": {"Fe": 11.0, "Pd": 16.2, "Bi": 18.5}}, "ground_state": {"method": "r²SCAN", "program": "our DFT code", "energy_above_hull_meV_per_atom": 13, "magnetic_order": "antiferromagnetic"}, "run_times": {"this_property": ["Our DFT code, r²SCAN single point with Bader charges (16 atoms, 392 k-points, spin-polarised): 41 s on 16 vCPUs (AMD EPYC)."]}}